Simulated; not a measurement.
{"what": "the C 1s and Si 2p XPS lines at a defect", "defect": "interstitial H", "place": "5.0 Å into the 4H-SiC from interface 1, the Si face, (0001), of 4H-SiC under SiO₂", "stack": "SiO₂ on the polar faces of 4H-SiC (model 3)", "model": "The clean cell has 280 atoms and is 11.1 × 11.1 Å in the plane. It repeats 15 Å of 4H-SiC and 12 Å of amorphous SiO₂, with no vacuum. In the plane the 4H-SiC has r²SCAN's lattice constant (a = 3.078 Å). The film is one small, fully bonded network of about 2.2 g/cm³, which stands in for the glass. Interface 1 has 11 Si–O bonds to the film, with one C adatom on a hollow between three Si (the H3 site). Interface 2 has six C–Si and three C–O bonds to the film. The cell is one of 48 networks that were annealed by switching bonds under a model of springs, with eight H atoms on chosen sorts of site. The learned potential PET-MAD relaxed the lowest, and r²SCAN chose among eight for a low energy, a clean gap, a small field in the channel and a usual density. The cell was aged until 47 anneals and pushes with PET-MAD proposed nothing that r²SCAN put 0.01 eV lower. r²SCAN then relaxed its atoms and its period. A real interface has many local structures, and this is only one.", "method": "XPS binding energies by ΔSCF in VASP 6.6.1, with plane waves to 420 eV and PAW potentials, in the screened hybrid HSE06, the meta-GGA r²SCAN and the GGA PBEsol, each self-consistent. A binding energy is the total energy with one core electron taken from one atom, less the ground state's, with the atoms held. The valence electrons relax about the hole. The hole is spherical and has no spin, and the other core electrons are frozen, so there are no multiplets, spin–orbit splittings, satellites or widths. The structures were relaxed beforehand in our DFT code's HSE06. The runs have the one k-point (¼, ¼, ¼). The electron leaves the cell, and the hole's periodic images are removed by this study's own solution of Komsa and Pasquarello's model, with the layers' calculated optical permittivities. That leaves a lone hole at its nearest interface, with the thick layer on each side going on for ever, and with any layer of under 8.5 Å between them as it is. No layer has free carriers. The defect has the lowest form that a search found near its site, from starts that were built by rule or proposed by learned potentials. It's named as it was built, and its bonds show what it became. Only a few of the added and near atoms have a hole. Most near ones were picked for a bond to an added atom or for the largest change of their potential in our DFT code, so they aren't typical. Each charge has the spin that a search for lower electronic states found in our DFT code, and keeps it with the hole. Of the charges that stayed at the defect, those given are up to three that HSE06 has lowest as the Fermi level crosses the gap of 4H-SiC, with the one at its top, and the neutral one of a bare O vacancy. None under −4 was tried, and those over +4 only for some impurities and added protons. The defect's own images are removed by that model too, with static permittivities, and its cell is lined up with the clean stack at the far atoms. The PAW files are C, H, O and Si_GW. VASP's warning from BRMIX comes once, as a charged cell's run starts from neutral atoms' densities, and is harmless there. Where mixing didn't settle, a run went on by direct minimisation, and any error from FEXCP is that first try's.", "known_errors": "Against measurements, this study's HSE06 values (r²SCAN's at metals) were off on average by 0.32 eV (28.4%) in 55 shifts of atoms at interfaces or defects (with the right sign in 50 of the 51 of 0.3 eV or more), 0.33 eV (12.1%) in 16 shifts between layers (with the right sign in 16 of the 16 of 0.3 eV or more) and 0.42 eV (42% of a typical shift of 1 eV) in 38 lines counted from another element's or from a metal's Fermi level. Our marks are 25% with nine right signs in ten for each of the first two groups, and 0.5 eV for the third. By those, the first misses. Without GeO₂'s values, whose miss led us to change Ge's PAW file, the first group was 0.29 eV (26.6%) off, and the first misses. 49 more measured values have no calculated one. A measured peak's assignment to a bonding is itself often inferred, and some were measured on another shell, as Ga's and Ge's 3d. Of the shifts in the first two groups, Si's 36 were 0.20 eV (10.8%) off. As a test of the frozen core, HSE06's shifts between gas molecules were set against all-electron ΔSCF in PySCF: C 1s was, on average over 6 shifts, 0.09 eV (2%) off, mostly too large; Si 2p was, on average over 5 shifts, 0.26 eV (12%) too large. In r²SCAN, a cell of twice the area moved six shifts in three clean stacks by up to 0.04 eV (4% of a shift of 1 eV), and a 4 × 4 mesh of k-points by up to 0.01. A shift between two layers includes this model's interface dipole. Its error can only be judged from the band offsets, which have the functional's own error too. In our DFT code's HSE06 its barrier for holes from 4H-SiC into amorphous SiO₂, at its (0001) face, is 0.30 eV (11%) under the median of 4 laboratories' measurements, which span 1.1 eV. Over this study's defects the size checks average 0.02, 0.03 and 0.07 eV at charges 0, ±1 and ±2 (about 9, 3 and 6% of the initial-state changes), though far-reaching forms have none. At ±3 and ±4, where few have one, the correction for the defect's images averages 0.4 eV (25%). No higher charge has one, so those are the least sure. ", "conventions": "A shift is positive where the binding energy is higher, and counts from a layer's mean line in the clean stack: C 1s and Si 2p from that of the 4H-SiC. A mean line is that of the layer's regular inner atoms, with their mean initial state and the mean screening of up to three of them. A shift's initial-state part is that of the core's Kohn–Sham level in the ground state, and its final-state part is the rest, which comes from how the hole is screened. Each binding energy is calculated as a difference from the same line in a gas, and put on an absolute scale by the measured C 1s at 290.91 eV in CH₄ (as given in Huang, J. Chem. Theory Comput., 20, 7990, 2024) and Si 2p at 107.3 eV in SiH₄ (as given in Ozaki, arXiv:1607.05544, 2016). A shift uses no measured value. The valence edge of 4H-SiC is its bulk's, at the layer's middle in the clean stack, in each functional's own bands, and a crystal's includes spin–orbit coupling. Its distance from this cell's last filled level is our DFT code's, with r²SCAN's for PBEsol. A measurement from the Fermi level is higher by that level's height over the edge. An IAO charge is an atom's charge in our DFT code's intrinsic atomic orbitals, in HSE06, without the hole. Atoms keep their numbers in the clean stack. A depth counts from the plane that divides two layers, which an interface's own atoms can lie on either side of. Interface 1 is the Si face, (0001), of 4H-SiC under SiO₂. Interface 2 is the C face, (000-1), of 4H-SiC under SiO₂. Added atoms follow the last. A change is an atom's binding energy with the defect, less its own in the clean stack. Places in Å count from the defect's centre, with z across the layers. A size check is what a cell of twice the area, relaxed again, would add to a line's initial-state part, going by the potential at that atom in our DFT code's HSE06. The values don't include it.", "mean_lines_of_the_clean_stack": [{"line": "Si 2p", "layer": "4H-SiC", "inner_atoms": 60, "of_which_a_hole_counts_in_the_mean": 1, "shift_eV": "the zero", "Si 2p binding energy from the valence edge of 4H-SiC, eV": {"HSE06": 99.23, "r²SCAN": 99.6, "PBEsol": 99.8}, "standard_deviation_of_their_initial_state_shifts_in_PBEsol_eV": 0.11, "slope_of_the_layer's_initial_state_shifts_along_z_in_PBEsol_eV_per_nm": -0.14, "part of the line that is screening by the other layers, in the continuum model, eV": 0.04}, {"line": "C 1s", "layer": "4H-SiC", "inner_atoms": 60, "of_which_a_hole_counts_in_the_mean": 1, "shift_eV": "the zero", "C 1s binding energy from the valence edge of 4H-SiC, eV": {"HSE06": 281.51, "r²SCAN": 281.83, "PBEsol": 282.28}, "standard_deviation_of_their_initial_state_shifts_in_PBEsol_eV": 0.09, "slope_of_the_layer's_initial_state_shifts_along_z_in_PBEsol_eV_per_nm": -0.14, "part of the line that is screening by the other layers, in the continuum model, eV": 0.04}, {"line": "Si 2p", "layer": "amorphous SiO₂", "inner_atoms": 13, "of_which_a_hole_counts_in_the_mean": 3, "shift_eV": {"HSE06": 2.88, "r²SCAN": 2.94, "PBEsol": 2.74}, "Si 2p binding energy from the valence edge of 4H-SiC, eV": {"HSE06": 102.11, "r²SCAN": 102.54, "PBEsol": 102.54}, "standard_deviation_of_their_initial_state_shifts_in_PBEsol_eV": 0.11, "slope_of_the_layer's_initial_state_shifts_along_z_in_PBEsol_eV_per_nm": 0.19, "part of the line that is screening by the other layers, in the continuum model, eV": -0.18}], "the_same_atoms_in_the_clean_stack": [{"atom": "C125", "place": "3.9 Å into the 4H-SiC from interface 1", "bonds_angstrom": {"Si142": 1.87, "Si110": 1.881, "Si147": 1.887, "Si139": 1.892}, "iao_charge": -1.07, "C 1s shift, eV": {"HSE06": -0.09, "r²SCAN": -0.09, "PBEsol": -0.09}, "parts_of_PBEsol's_shift_eV": {"initial_state": -0.11, "final_state": 0.02}}, {"atom": "Si80", "place": "6.4 Å into the 4H-SiC from interface 2", "bonds_angstrom": {"C66": 1.875, "C68": 1.884, "C63": 1.885, "C95": 1.889}, "iao_charge": 1.07, "Si 2p shift, eV": {"HSE06": -0.01, "r²SCAN": -0.01, "PBEsol": -0.01}, "parts_of_PBEsol's_shift_eV": {"initial_state": -0.02, "final_state": 0.01}}, {"atom": "Si110", "place": "5.8 Å into the 4H-SiC from interface 1", "bonds_angstrom": {"C94": 1.877, "C125": 1.881, "C102": 1.883, "C97": 1.895}, "iao_charge": 1.06, "Si 2p shift, eV": {"HSE06": -0.02, "r²SCAN": -0.02, "PBEsol": -0.02}, "parts_of_PBEsol's_shift_eV": {"initial_state": -0.02, "final_state": 0.0}}], "with_the_defect": [{"charge": "+1", "net_spin_moment_mu_B": 0, "Fermi levels at which our DFT code's HSE06 has it lowest of the charges that stayed at the defect, in eV over the valence edge of 4H-SiC where that layer comes nearest, in a gap of 3.13 eV": [0.0, 1.86], "place": "4.5 Å into the 4H-SiC from interface 1", "new_bonds_angstrom": {"Si110–H281": 1.81, "C125–H281": 1.1}, "atoms_with_a_hole": [{"atom": "C125", "which": "bonded to the added H", "place": "3.8 Å into the 4H-SiC from interface 1", "bonds_angstrom": {"H281": 1.104, "Si147": 1.919, "Si142": 1.949, "Si139": 1.973}, "iao_charge": -1.0, "C 1s shift, eV": {"HSE06": 1.62, "r²SCAN": 1.64, "PBEsol": 1.48}, "parts_of_PBEsol's_shift_eV": {"initial_state": 1.47, "final_state": 0.01}, "change_eV": {"HSE06": 1.71, "r²SCAN": 1.72, "PBEsol": 1.57}, "parts_of_PBEsol's_change_eV": {"initial_state": 1.59, "final_state": -0.02}, "size_check_eV": 0.01}, {"atom": "Si80", "which": "5.8 Å from the defect's centre", "place": "6.4 Å into the 4H-SiC from interface 2", "bonds_angstrom": {"C66": 1.872, "C68": 1.881, "C63": 1.884, "C95": 1.897}, "iao_charge": 1.07, "Si 2p shift, eV": {"HSE06": 0.26, "r²SCAN": 0.25, "PBEsol": 0.24}, "parts_of_PBEsol's_shift_eV": {"initial_state": 0.24, "final_state": 0.0}, "change_eV": {"HSE06": 0.27, "r²SCAN": 0.27, "PBEsol": 0.25}, "parts_of_PBEsol's_change_eV": {"initial_state": 0.26, "final_state": -0.01}, "size_check_eV": 0.01}, {"atom": "Si110", "which": "bonded to the added H", "place": "5.9 Å into the 4H-SiC from interface 1", "bonds_angstrom": {"H281": 1.814, "C97": 1.837, "C102": 1.852, "C94": 1.863}, "iao_charge": 1.1, "Si 2p shift, eV": {"HSE06": 1.09, "r²SCAN": 1.04, "PBEsol": 0.97}, "parts_of_PBEsol's_shift_eV": {"initial_state": 1.03, "final_state": -0.06}, "change_eV": {"HSE06": 1.11, "r²SCAN": 1.06, "PBEsol": 0.99}, "parts_of_PBEsol's_change_eV": {"initial_state": 1.06, "final_state": -0.07}, "size_check_eV": 0.0}], "near_atoms_angstrom": {"H281": [0.0, 0.0, 0.0], "C125": [0.92, 0.01, 0.61], "Si110": [1.07, 0.04, -1.46], "Si139": [-0.28, 1.36, 1.39], "C122": [-1.95, 0.8, 0.66], "Si147": [0.59, -1.77, 1.26], "C94": [-0.24, 1.27, -1.93], "Si107": [-1.95, 0.79, -1.27], "C131": [-1.12, -2.18, 0.64], "C102": [0.61, -1.7, -1.92], "Si116": [-1.11, -2.19, -1.27], "Si136": [-2.4, -0.94, 1.27], "Si142": [2.74, 0.55, 1.06], "C127": [0.14, 3.0, 0.61], "C91": [-2.38, -0.94, -1.88], "Si112": [0.16, 2.99, -1.29], "C97": [2.77, 0.53, -1.97], "Si80": [-1.1, 4.22, -3.81]}, "PBEsol's initial-state changes of the near atoms' lines, with no hole, eV": {"C125 1s": 1.59, "Si110 2p": 1.06, "Si139 2p": 0.78, "C122 1s": 0.57, "Si147 2p": 0.55, "C94 1s": 0.6, "Si107 2p": 0.48, "C131 1s": 0.47, "C102 1s": 0.55, "Si116 2p": 0.43, "Si136 2p": 0.42, "Si142 2p": 0.96, "C127 1s": 0.49, "C91 1s": 0.38, "Si112 2p": 0.42, "C97 1s": 0.53}}, {"charge": "−1", "net_spin_moment_mu_B": 0, "Fermi levels at which our DFT code's HSE06 has it lowest of the charges that stayed at the defect, in eV over the valence edge of 4H-SiC where that layer comes nearest, in a gap of 3.13 eV": [1.87, 3.13], "place": "7.0 Å into the 4H-SiC from interface 2", "new_bonds_angstrom": {"Si79–H281": 1.8, "Si80–H281": 1.79, "Si83–H281": 1.81, "Si112–H281": 1.81}, "atoms_with_a_hole": [{"atom": "C125", "which": "4.9 Å from the defect's centre", "place": "3.9 Å into the 4H-SiC from interface 1", "bonds_angstrom": {"Si142": 1.866, "Si147": 1.881, "Si110": 1.885, "Si139": 1.893}, "iao_charge": -1.07, "C 1s shift, eV": {"HSE06": -0.41, "r²SCAN": -0.4, "PBEsol": -0.39}, "parts_of_PBEsol's_shift_eV": {"initial_state": -0.42, "final_state": 0.03}, "change_eV": {"HSE06": -0.32, "r²SCAN": -0.32, "PBEsol": -0.3}, "parts_of_PBEsol's_change_eV": {"initial_state": -0.3, "final_state": 0.0}, "size_check_eV": -0.01}, {"atom": "Si80", "which": "bonded to the added H", "place": "6.4 Å into the 4H-SiC from interface 2", "bonds_angstrom": {"H281": 1.793, "C68": 1.894, "C63": 1.895, "C95": 1.9, "C66": 1.933}, "iao_charge": 1.06, "Si 2p shift, eV": {"HSE06": -0.56, "r²SCAN": -0.55, "PBEsol": -0.53}, "parts_of_PBEsol's_shift_eV": {"initial_state": -0.47, "final_state": -0.06}, "change_eV": {"HSE06": -0.54, "r²SCAN": -0.54, "PBEsol": -0.51}, "parts_of_PBEsol's_change_eV": {"initial_state": -0.46, "final_state": -0.05}, "size_check_eV": -0.01}, {"atom": "Si110", "which": "3.6 Å from the defect's centre", "place": "5.8 Å into the 4H-SiC from interface 1", "bonds_angstrom": {"C94": 1.851, "C102": 1.88, "C125": 1.885, "C97": 1.9}, "iao_charge": 1.06, "Si 2p shift, eV": {"HSE06": -0.43, "r²SCAN": -0.43, "PBEsol": -0.4}, "parts_of_PBEsol's_shift_eV": {"initial_state": -0.4, "final_state": 0.0}, "change_eV": {"HSE06": -0.41, "r²SCAN": -0.41, "PBEsol": -0.38}, "parts_of_PBEsol's_change_eV": {"initial_state": -0.38, "final_state": 0.0}, "size_check_eV": -0.01}], "near_atoms_angstrom": {"H281": [0.0, 0.0, 0.0], "Si80": [-1.22, 1.17, -0.6], "Si79": [-0.4, -1.64, -0.6], "Si112": [0.0, -0.01, 1.81], "Si83": [1.64, 0.47, -0.62], "C98": [1.75, 0.5, 1.27], "C94": [-0.43, -1.77, 1.29], "C95": [-1.31, 1.26, 1.3], "C63": [-1.74, -0.5, -1.3], "C68": [0.44, 1.77, -1.3], "C65": [1.31, -1.27, -1.31], "Si77": [-3.41, -0.98, -0.62], "Si114": [3.01, -0.74, 1.84], "Si86": [0.86, 3.45, -0.63], "Si110": [0.84, -2.97, 1.88], "Si115": [2.16, 2.22, 1.87], "Si107": [-2.12, -2.22, 1.92], "C125": [0.84, -2.96, 3.76]}, "PBEsol's initial-state changes of the near atoms' lines, with no hole, eV": {"Si80 2p": -0.46, "Si79 2p": -0.45, "Si112 2p": -0.44, "Si83 2p": -0.44, "C98 1s": -0.55, "C94 1s": -0.57, "C95 1s": -0.56, "C63 1s": -0.58, "C68 1s": -0.57, "C65 1s": -0.56, "Si77 2p": -0.39, "Si114 2p": -0.38, "Si86 2p": -0.39, "Si110 2p": -0.38, "Si115 2p": -0.39, "Si107 2p": -0.39}}], "agreement_of_the_functionals_on_the_changes": {"margin": 0.1, "all methods": {"on_each_atom's_sign": {"agree": 6, "disagree": 0}, "on_each_pair's_order": {"agree": 14, "disagree": 0, "too_close_to_tell": 1}}, "r²SCAN against HSE06": {"on_each_atom's_sign": {"agree": 6, "disagree": 0}, "on_each_pair's_order": {"agree": 14, "disagree": 0, "too_close_to_tell": 1}, "mean_difference": -0.00667, "mean_absolute_difference_as_percent_of_the_mean_size": 1.4, "mean_absolute_difference_in_changes_between_atoms_as_percent_of_their_mean_size": 1.8}, "PBEsol against HSE06": {"on_each_atom's_sign": {"agree": 6, "disagree": 0}, "on_each_pair's_order": {"agree": 14, "disagree": 0, "too_close_to_tell": 1}, "mean_difference": -0.0333, "mean_absolute_difference_as_percent_of_the_mean_size": 8.3, "mean_absolute_difference_in_changes_between_atoms_as_percent_of_their_mean_size": 8.2}}, "median minutes for one hole on 32 CPUs, with each functional starting from the last one's orbitals": {"PBEsol": 2.6, "r²SCAN": 3.0, "HSE06": 16.7}, "run_times": ["single points of the ground state in VASP, in PBEsol, then r²SCAN, then HSE06, 3 runs (280 to 281 atoms): 1,353 to 1,993 s each on 32 vCPUs (AMD EPYC, Intel Xeon).", "single points with a core hole in VASP, in PBEsol, then r²SCAN, then HSE06, 14 runs (280 to 281 atoms): 1,093 to 1,922 s each on 32 vCPUs (AMD EPYC, Intel Xeon)."]}